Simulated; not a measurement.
{"formula": "Ce2Tc2Ge2C", "space_group": "C2/m", "property": "magnetic ground state among collinear orders", "method": {"name": "r²SCAN", "program": "dft", "known_error": "On compounds of Ce, Yb and the actinides in our tests, it told rightly whether a magnet has a net moment or is an antiferromagnet in 29 of 41, and gave moments to 30 of 43 that have no magnetic order. Its competing phases and elements may have used any of our builds. Put on one zero, their energies agreed within 0.13 meV per atom in nine of ten, but about one magnetic run in fifty ended in another state."}, "notes": ["The moments are spins alone, and a site's is that within a sphere whose radius is about 0.4 of its atom's shortest bond.", "r²SCAN leaves the 4f electron of trivalent Ce at the Fermi level, which can make an insulator a metal. A partly filled 4f shell has several states in r²SCAN, and a calculation can end in one that is up to 0.1 eV per atom above the lowest.", "r²SCAN can give a metal moments that are too large, or that the real one lacks, and can choose the wrong order.", "The moment on Ce is the spin alone, without the orbital moment, which opposes the spin and is usually larger."], "caution": "Some of these results are doubtful; see the notes after them.", "structure": {"cell": {"a": 11.219, "b": 4.181, "c": 7.215, "beta": 128.07}, "sites": [["Ce", "4i", 0.4366, 0, 0.7081], ["Tc", "4i", 0.1994, 0, 0.0868], ["Ge", "4i", 0.1572, 0, 0.7037], ["C", "2a", 0, 0, 0]], "relaxed_in": "r²SCAN", "starting_structure": "a calculated one from the Alexandria database"}, "values": {"magnetic_order": "antiferromagnetic", "kind_of_order_is_decided_in_this_method": false, "net_moment_μB_per_formula_unit": 0.0, "site_moments_μB": {"Ce": [0.84, -0.84], "Tc": [0.04, -0.04]}, "list_of_orders": [{"order": "the ground state's order (spins opposed in none of the Ce–Ce pairs at 3.52 Å, none at 3.93 Å and all at 4.04 Å)", "energy_meV_per_magnetic_atom": -0.8}, {"order": "spins opposed in none of the Ce–Ce pairs at 3.52 Å, all at 3.93 Å and all at 4.04 Å", "energy_meV_per_magnetic_atom": -0.7}, {"order": "parallel spins", "energy_meV_per_magnetic_atom": 0}, {"order": "spins opposed in none of the Ce–Ce pairs at 3.52 Å, half at 3.93 Å and all at 4.04 Å", "energy_meV_per_magnetic_atom": 2.4}, {"order": "spins opposed in all of the Ce–Ce pairs at 3.52 Å, all at 3.93 Å and none at 4.04 Å", "energy_meV_per_magnetic_atom": 5.4}]}, "ground_state": {"method": "r²SCAN", "program": "dft", "energy_above_hull_meV_per_atom": 0}, "notes_on_the_results": {"notes": ["By their coarse meshes of k-points, the list's energies can be several meV off.", "The magnetic order is undecided, since the lowest states are too close to rank with confidence. One of them has a net moment of 1.9 μB per formula unit, and the values are for another. Spins are parallel out to 3.93 Å, and opposed in all of the Ce–Ce pairs at 4.04 Å and in none at 4.18 Å.", "This is the lowest state found from 13 collinear starts. The list's distances and energies, per Ce, are from rougher runs with fewer k-points, on the structure relaxed from parallel spins. With the full k-points, and relaxed only where that promised a gain, this state lies 0.7 meV per Ce below parallel spins. Relaxing this order promised next to no gain, so its structure is the one to which the parallel start relaxed. The list leaves out further states, from +2.6 up."]}}